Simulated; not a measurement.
{"formula": "InCrSe3", "space_group": "Pnma", "property": "band gap", "method": {"name": "HSE06, without phonons or spin–orbit coupling", "program": "dft", "known_error": "In our tests on 44 magnetic insulators of 3d metals, HSE06 missed the measured gap, mostly an edge of absorption, by 0.7 eV on average, and was usually too wide."}, "notes": ["HSE06's band edges were sought on its k-mesh, at points where the ground state's bands lie at or near their edges, and where its own levels pointed to a narrower gap. So a place that symmetry doesn't fix is usually taken from those bands, and is only rough.", "HSE06 can open a false gap in a magnetic chalcogenide, pnictide or intermetallic compound of V, Cr, Fe, Co or Ni that is really a metal, or make a real gap far too wide: in one of our tests three times the measured one.", "HSE06 with spin–orbit coupling isn't set up here for magnets.", "Spin–orbit coupling, which is left out, may change this gap.", "Coordinates of k are in the reciprocal axes of the conventional cell.", "The remaining notes are on the crystal's structure and ground state.", "r²SCAN+rVV10 can choose the wrong magnetic order, or give one to a crystal that really has none."], "values": {"band_gap_eV": 1.78, "gap_type": "indirect", "valence_top_at": "near k = (0, 0.07, 0)", "conduction_bottom_at": "near k = (0.46, 0.31, 0.5)", "least_direct_gap_eV": 1.94, "least_direct_gap_at": "Γ", "band_gap_with_spin_orbit_eV": null}, "structure": {"cell": {"a": 10.581, "b": 3.862, "c": 12.696}, "sites": [["In", "4c", 0.2238, 0.25, 0.1985], ["Cr", "4c", 0.4099, 0.25, 0.8911], ["Se", "4c", 0.2514, 0.25, 0.4004], ["Se", "4c", 0.4359, 0.25, 0.6861], ["Se", "4c", 0.4304, 0.25, 0.0911]], "relaxed_in": "r²SCAN+rVV10", "starting_structure": "a calculated one from the Alexandria database"}, "ground_state": {"method": "r²SCAN+rVV10", "program": "dft", "energy_above_hull_meV_per_atom": 31, "band_gap_eV": 1.31, "magnetic_order": "antiferromagnetic"}, "run_times": {"this_property": ["HSE06 single point with band energies (20 atoms, 12 k-points, bands at 7 k-points, spin-polarised): 1.7 min on 16 vCPUs (AMD EPYC).", "PBEsol+U single point (20 atoms, 6 k-points, spin-polarised): 15 s on 4 vCPUs (AMD EPYC).", "HSE06 single point (20 atoms, 12 k-points, spin-polarised): 44 s on 16 vCPUs (AMD EPYC).", "Together these used 39 vCPU-minutes."]}}